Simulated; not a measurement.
{"formula": "Gd3FeGaS7", "space_group": "P6_3", "property": "effective masses", "method": {"name": "r²SCAN without spin–orbit coupling or phonons, as the bare bands' conductivity masses, averaged over each edge's carriers at 300 K", "program": "The DFT code and BoltzTraP2 26.3.1", "known_error": "We have no test on magnets or on bands as narrow as its electrons' and holes', whose masses depend strongly on the functional, and whose real carriers often hop as small polarons."}, "notes": ["A carrier's mass is the harmonic mean over directions.", "The distance to the next band is the least at one k-point, among the states within 0.1 eV of the edge.", "The masses are averaged over magnetic domains.", "A density-of-states mass is that of one band with both spins which would hold as many carriers.", "Spin–orbit coupling on its heavy atoms can change the masses markedly.", "The moments are held in their order, which a real crystal may have lost at 300 K. Another order, even of nearly the same energy, can halve or double a heavy mass.", "Values are capped at 50 mₑ. A heavier mass is only rough, and the interpolation's noise can make it far too light.", "The remaining notes are on the crystal's structure and ground state.", "r²SCAN can choose the wrong magnetic order, or give one to a crystal that really has none."], "caution": "Some of these results are doubtful; see the notes after them.", "structure": {"cell": {"a": 9.711, "c": 6.155}, "sites": [["Gd", "6c", 0.1538, 0.3769, 0], ["Fe", "2a", 0, 0, 0.3243], ["Ga", "2b", "1/3", "2/3", 0.4243], ["S", "2b", "1/3", "2/3", 0.7889], ["S", "6c", 0.09, 0.5691, 0.2696], ["S", "6c", 0.1006, 0.2358, 0.5834]], "relaxed_in": "r²SCAN", "starting_structure": "a measured one from the Crystallography Open Database"}, "values": {"electron_mass_mₑ": 5.5, "electron_masses_by_direction_mₑ": {"in the ab plane": "over 50", "along c": 1.9}, "electron_density_of_states_mass_mₑ": 6.4, "effective_density_of_conduction_states_at_300_K_per_cm3": 4.1e+20, "conduction_bottom_at": "L", "distance_to_the_next_conduction_band_of_its_spin_eV": 0.19, "distance_to_the_conduction_bottom_of_the_other_spin_eV": 0.01, "hole_mass_mₑ": 4.2, "hole_masses_by_direction_mₑ": {"in the ab plane": 15, "along c": 1.7}, "hole_density_of_states_mass_mₑ": 4.0, "effective_density_of_valence_states_at_300_K_per_cm3": 2e+20, "valence_top_at": "M", "distance_to_the_next_valence_band_of_its_spin_eV": 0.78, "distance_to_the_valence_top_of_the_other_spin_eV": 0.01}, "ground_state": {"method": "r²SCAN", "program": "dft", "energy_above_hull_meV_per_atom": 8, "magnetic_order": "ferrimagnetic"}, "notes_on_the_results": {"notes": ["Electrons, whose edge lies at L: 88 mₑ in the ab plane and 1.92 along c, with a harmonic mean of 5.53. Their density-of-states mass, that of one band with both spins which would hold as many carriers as all their valleys do, is 6.45 mₑ. At the edge's own wavevector, the next band of its spin lies 0.29 eV higher. Among the states within 0.1 eV of the edge, that vertical distance falls to about 0.19 eV. The other spin's edge lies about 0.01 eV higher.", "The gap of these bands, 0.68 eV, is well under HSE06's, 2.43, but HSE06 can overstate the gaps of such compounds, so either may be the nearer.", "The remaining notes are on the crystal's structure and ground state.", "In its magnetic order, a distortion strains the crystal by up to 0.4% and shifts atoms by up to 0.03 Å, which is averaged out in the structure that is given.", "Without a U, the gap in r²SCAN of a compound with moments on an open d shell can be several times too narrow."]}, "run_times": {"this_property": ["r²SCAN single point with band energies, 7 runs (24 atoms, 96 k-points, spin-polarised): from 3.4 min (bands at 71 k-points) to 5.5 min (bands at 160 k-points) on 16 vCPUs, summing to 32 min.", "BoltzTraP2, band interpolation and Boltzmann transport (24 atoms, 6 bands, 323 irreducible k-points): 4 s on 4 vCPUs (AMD EPYC).", "Together these used 8.5 vCPU-hours."]}}